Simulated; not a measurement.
{"formula": "CaLa4Zn5", "space_group": "P4/mmm", "property": "electric field gradients and quadrupole couplings", "method": {"name": "r²SCAN", "program": "dft", "known_error": "In our tests on 74 crystals, none a known magnet or with a U, 83 quadrupole couplings lay typically 10% from the measured ones, but small ones can be far off, and in four salts with nearly degenerate d orbitals Fe's Mössbauer splittings were mostly 1.6 to 3 times too large."}, "notes": ["The gradients are those of the magnetic state, whose order, uneven filling of the orbitals or slight distortion can give a site a gradient or an asymmetry that the structure's symmetry forbids. An NQR line leaves out the hyperfine field of that order, which would split it."], "caution": "Some of these results are doubtful; see the notes after them.", "structure": {"cell": {"a": 3.737, "c": 18.68}, "sites": [["Ca", "1a", 0, 0, 0], ["La", "2g", 0, 0, 0.1981], ["La", "2g", 0, 0, 0.3983], ["Zn", "1d", 0.5, 0.5, 0.5], ["Zn", "2h", 0.5, 0.5, 0.0981], ["Zn", "2h", 0.5, 0.5, 0.299]], "relaxed_in": "r²SCAN", "starting_structure": "a calculated one from the Alexandria database"}, "values": {"sites": null}, "ground_state": {"method": "r²SCAN", "program": "dft", "energy_above_hull_meV_per_atom": 13, "magnetic_order": "ferrimagnetic", "kind_of_order_is_decided_in_this_method": false}, "notes_on_the_results": {"notes": ["The gradients are for atoms at rest. Vzz is the tensor's principal value of largest size, in 10²¹ V/m², and η its asymmetry. C_Q is the size of eQVzz/h, for ¹³⁹La, which has spin 7/2 and Q = +206 mb (Stone, IAEA, INDC(NDS)-0833, 2021). A site's number counts its element's sites in the structure's order. None is given as a value, since a gradient at La didn't settle.", "The gradient at La1 didn't settle, since its Vzz of about +0.06 changes by 0.04 on a coarser mesh of k-points.", "At La2, Vzz = −0.25 along c and η = 0, so ¹³⁹La has C_Q = 1.24 MHz and its highest NQR line at 0.267 MHz. A coarser mesh of k-points changes it by 19%.", "Vzz at other sites: Ca −0.33, Zn1 −0.22, Zn2 +0.06, Zn3 +0.32.", "At another element's site that isn't called unsure, a coarser mesh of k-points may change the gradient by up to a quarter, or by 0.04 × 10²¹ V/m² where it is small.", "The remaining notes are on the crystal's structure and ground state.", "The magnetic order is undecided, since the lowest states are too close to rank with confidence. DFT often gives a metal weak moments that the real one lacks, so this one's may not be real."]}, "run_times": {"this_property": ["r²SCAN single point with electric field gradients, 2 runs (10 atoms, spin-polarised): 49 s (864 k-points) and 74 s (1,452 k-points) on 16 vCPUs (AMD EPYC)."]}}